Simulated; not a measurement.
{"stack_from_the_bottom_up": "Ir(111) | about 12 C atoms per nm² | Ir(111)", "subject": "The electrical resistance and the adhesion of a join that holds foreign atoms, such as an etch, a precursor or the air leaves, as at the floor of a via in a chip's wiring.", "series": ["Conductors on both sides of about 12 C atoms per nm² (what changes is the conductor)", "C between two crystals of Ir(111) (what changes is its amount)", "About 12 foreign atoms per nm² between two crystals of Ir(111) (what changes is their element)"], "method": {"structure": "Plane-wave PAW r²SCAN in our DFT code, at 0 K, with a smooth cutoff centred on 570 eV and no spin–orbit coupling. The slab has 97 atoms and 58 Å², with vacuum beyond it and a dipole correction. Its crystals share one plane lattice, at which each bulk was relaxed along the normal. Each lead's outer planes keep that bulk's spacing, and the upper ones move as one block. The rest was relaxed with 12 k-points in the plane and 0.2 eV of Gaussian smearing, without spin.", "search": "The learned potentials PET-MAD-XS and PET-MAD proposed forms, in 1,710 relaxations and short anneals. Those varied each crystal's translation and twin, the foreign atoms' places, and the number of each lead's atoms at its face (by whole formula units), which come from or go to its bulk. The first, independent searches ended 0.00, 0.02, 0.07 and 0.07 J/m² over PET-MAD's lowest, and others went on from their forms, so a lower one may well exist. r²SCAN relaxed 15 forms, and the lowest that kept both leads' crystals whole is given, whose start PET-MAD had put 0.02 J/m² over its own. The faces, their orientation and the repeat were chosen, and the foreign atoms were kept at the join and from forming a gas's molecules, so their loss wasn't tried.", "resistance": "Landauer transmission at zero bias between two semi-infinite perfect crystals, from plane-wave PAW DFT in our DFT code, in r²SCAN, PBEsol, LAK (the meta-GGA of Lebeda, Aschebrock and Kümmel) and PBEsol+SOC (with spin–orbit coupling), all on one structure. The junction's potential comes from a slab of 187 atoms, with about 15 Å or more of each crystal, k-points that span 38 Å or more, a Gaussian smearing of 0.1 eV and no search for lower electronic states. Each crystal's potential comes from a bulk run of its own. The plane waves fade out smoothly around 570 eV in r²SCAN, 390 eV in PBEsol, 570 eV in LAK and 390 eV in PBEsol+SOC. The conductance per area, G, is averaged over the electrons' energies at 300 K, with the atoms at rest, and is summed over 100 inequivalent k-points in r²SCAN, on a fixed mesh of 14×14. With G₁ and G₂ the perfect crystals' ballistic conductances, the specific resistance is 1/G − (1/G₁ + 1/G₂)/2, a formula that takes the arriving electrons' directions to be randomised. 1 fΩ m² is 10⁻¹⁵ Ω m².", "adhesion": "The work of separation is the least that was found for a cut at the join, with the foreign atoms free to take any place on either face, so a fast crack may need more. The leads' atoms only relax after each such move, though that can rebuild a face. None comes from or goes to the bulk on parting, so the faces keep any vacancies of the join. The potentials relaxed 819 partings, and r²SCAN their best 4. Those came from two independent searches, whose works differed by 0.07 J/m² (2.3%). They tried other places for the foreign atoms only in cuts that ran among them or within about a plane of the nearest, though then from any depth, and only relaxed the other cuts. Each half keeps the stack's plane lattice, and was shaken and relaxed by r²SCAN, with no other search for reconstructions. The energies are single points with 28 k-points and 0.15 eV of smearing, extrapolated to none, each with a search for lower electronic states, which tries other magnetic orders in r²SCAN only. PBEsol and RPBE use r²SCAN's structures, scaled evenly to their own mean volume of the two leads."}, "checks_and_errors": {"resistance": "This method missed its lab check. On sharp joins of 27 pairs of elemental metals, the main method differed from the resistances measured in cold, mostly sputtered multilayers by a factor of 1.8 on average, with 16 too high, and several off by over threefold. A magnet counted by a quarter of the sum of its two spins' resistances. Without the 4 pairs that mix most in those samples the mean factor was 1.6. Where two pairs' measurements differ by over 75%, it ordered them rightly 83% of the time. Through a layer of h-BN it was many orders of magnitude under the one measurement, whose transferred sheet may not have been in clean contact. We found no usable measurement for a conducting liner, a residue or a compound's join. As a second code, SIESTA with TBtrans repeated 88 of our smaller junctions in PBEsol, on the same structures and by the same formula. Of those, 53 had a liner or residue, and 81 were drawn at random. It gave no result on 2 more. It hadn't finished 2 more. Our DFT code's whole resistance differed from SIESTA's by a median 1.9%, and by at most 17%.", "adhesion": "Works of adhesion missed our lab check, on 12 similar pairs, nearly all with Cu. Clean cells at 0 K differed from the measurements, most of which were made hot, by 99% of their size on average (10 too high).", "our_tests_of_these_stacks": "In 12 stacks, longer leads with refined k-points moved the resistance by under 4%, but by 9% through graphene. In eight, denser k-points moved the work by under 1%. The structure is far less sure. Nearly tied forms have differed twofold in resistance. In ten such joins a repeat of 1.6 to 2 times the area, with nearly the same amount, changed the resistance by a median 11% and by up to 33%. It changed the work by a median 11% and by up to 43%, except that the weakest join's doubled. Those changes include any misses of the searches. In 12 drawn at random, a search of twice the effort from another seed ended over 0.01 J/m² lower twice and higher twice, by up to 0.09 J/m² (about 4% of a typical work). ", "limits": "A join with foreign atoms is in the lowest form that was found with the conductors' faces free to rearrange, and not as a process would leave it. Leads of one conductor are aligned or twinned, so their clean join has no ordinary grain boundary and little or no resistance, whereas two conductors' has its own. The repeat is too small for wide islands. Semilocal functionals can make an oxide or a halide conduct too well."}, "layers_in_r²SCAN": {"lower Ir": {"crystal": "fcc", "surface_cells": 9, "principal_strains_in_the_plane_percent": [0.0, 0.0], "strain_along_the_normal_percent": 0.0}, "C": {"atoms": {"C": 7}, "atoms_per_nm2": 12.1, "range_of_their_heights_A": 0.8}, "upper Ir": {"crystal": "fcc", "surface_cells": 9, "principal_strains_in_the_plane_percent": [0.0, 0.0], "strain_along_the_normal_percent": 0.0, "least_angle_between_its_closest_rows_and_those_of_the_crystal_below_deg": 0, "orientation": "the lower lead's"}, "the_conductor's_atoms_at_the_join_beyond_two_perfect_faces": 0}, "resistance": {"by_method": {"r²SCAN": {"specific_resistance_fOhm_m2": 1.36, "conductance_per_fOhm_m2": 0.529, "perfect_crystal's_ballistic_conductance_per_fOhm_m2": 1.9, "percent_of_channels_reflected": 72.1, "change_in_the_resistance_on_every_other_k_point_percent": 3.9}, "PBEsol": {"specific_resistance_fOhm_m2": 1.27, "conductance_per_fOhm_m2": 0.5572, "perfect_crystal's_ballistic_conductance_per_fOhm_m2": 1.9, "percent_of_channels_reflected": 70.6, "change_in_the_resistance_on_every_other_k_point_percent": 3.2}, "LAK": {"specific_resistance_fOhm_m2": 1.5, "conductance_per_fOhm_m2": 0.4903, "perfect_crystal's_ballistic_conductance_per_fOhm_m2": 1.86, "percent_of_channels_reflected": 73.6, "change_in_the_resistance_on_every_other_k_point_percent": 3.8}, "PBEsol+SOC": {"specific_resistance_fOhm_m2": 1.29, "conductance_per_fOhm_m2": 0.5429, "perfect_crystal's_ballistic_conductance_per_fOhm_m2": 1.81, "percent_of_channels_reflected": 70.0, "change_in_the_resistance_on_every_other_k_point_percent": 1.4}}, "range_across_methods_as_percent_of_their_mean": 17.4, "what_it_adds_to_a_via_of_10_by_10_nm_in_r²SCAN_ohm": 13.6}, "adhesion": {"the weakest cut": {"work_of_separation_J_m2": {"r²SCAN": 3.09, "PBEsol": 3.3, "RPBE": 2.27}, "C_atoms_on_each_half": {"lower": 3, "upper": 4}, "outer_layers_of_each_relaxed_half_ending_at_its_face": {"lower": "9 Ir / 9 Ir / 3 C", "upper": "9 Ir / 9 Ir / 4 C"}, "work_functions_of_the_parted_faces_in_r²SCAN_eV": {"lower half": 5.91, "upper half": 5.72}, "bonds_that_formed_on_parting": {"C-C": 1}}}, "other_low_forms": [{"upper_lead's_orientation": "turned by 180° about the normal from the given form's", "r²SCAN_energy_over_the_given_form_J_m2": 0.005, "r²SCAN_specific_resistance_fOhm_m2": 1.21}, {"r²SCAN_energy_over_the_given_form_J_m2": 0.011, "the_conductor's_atoms_at_the_join_beyond_two_perfect_faces": -2, "r²SCAN_specific_resistance_fOhm_m2": 1.08}], "with_copper_for_comparison": {"Cu(111) | about 12 C atoms per nm² | Cu(111)": {"specific_resistance_fOhm_m2": {"r²SCAN": 0.828, "PBEsol": 0.806, "LAK": 0.855}, "work_of_separation_J_m2": {"r²SCAN": 2.26, "PBEsol": 2.6, "RPBE": 1.45}, "notes": ["On parting, 10 Cu of the leads moved by over 1 Å (up to 2.8), and the work includes whatever that rebuilding gains."]}}, "bonds_and_charges_in_r²SCAN": {"C": {"its_atoms": {"C": {"atoms": 7, "mean_bader_charge_e": -0.45}}, "their_neighbours": {"C-C": {"shortest_A": 2.7}, "C-Ir": {"shortest_A": 1.94, "within_2.6_A": {"for_each_atom": 4.0, "mean_A": 2.01}}}, "the_leads'_atoms_that_it_touches_beyond_that_range": {"Ir": {"atoms": 18, "mean_bader_charge_e": 0.19}}}, "the leads' deeper relaxed planes": {"lower Ir": {"Ir": {"atoms": 18, "mean_bader_charge_e": 0.0}}, "upper Ir": {"Ir": {"atoms": 18, "mean_bader_charge_e": -0.01}}}, "net_bader_charge_e_per_nm2": {"C": -5.5}}, "notes": ["From the bottom up, the repeat's layers of atoms around the C are 9 Ir / 9 Ir / 1 C / 6 C / 9 Ir / 9 Ir, with 2.3, 1.2, 0.8, 1.3 and 2.3 Å between their mean heights. One plane there is crossed by no bond of under 3.13 Å between the leads' atoms."], "structure": {"about": "The relaxed slab. Its first 18 atoms and its next 18 are perfect crystal, which the lower and the upper lead continue.", "cell_A": [[8.1564, 0.0, 0.0], [-4.0782, 7.0637, 0.0], [0.0, 0.0, 35.0]], "atoms_A": [["Ir", 2.719, 3.139, 8.72], ["Ir", 1.359, 5.494, 8.72], ["Ir", 4.078, 0.785, 8.72], ["Ir", 5.438, 3.139, 8.72], ["Ir", 4.078, 5.494, 8.72], ["Ir", 6.797, 0.785, 8.72], ["Ir", 0.0, 3.139, 8.72], ["Ir", -1.359, 5.494, 8.72], ["Ir", 1.359, 0.785, 8.72], ["Ir", 1.359, 3.924, 6.5], ["Ir", 0.0, 6.279, 6.5], ["Ir", 2.719, 1.57, 6.5], ["Ir", 4.078, 3.924, 6.5], ["Ir", 2.719, 6.279, 6.5], ["Ir", 5.438, 1.57, 6.5], ["Ir", -1.359, 3.924, 6.5], ["Ir", -2.719, 6.279, 6.5], ["Ir", 0.0, 1.57, 6.5], ["Ir", 2.707, 6.272, 25.346], ["Ir", 5.426, 1.563, 25.346], ["Ir", 4.067, 3.918, 25.346], ["Ir", -2.73, 6.272, 25.346], ["Ir", -0.011, 1.563, 25.346], ["Ir", -1.371, 3.918, 25.346], ["Ir", -0.011, 6.272, 25.346], ["Ir", 2.707, 1.563, 25.346], ["Ir", 1.348, 3.918, 25.346], ["Ir", 4.067, 5.487, 27.566], ["Ir", 6.786, 0.778, 27.566], ["Ir", 5.426, 3.133, 27.566], ["Ir", -1.371, 5.487, 27.566], ["Ir", 1.348, 0.778, 27.566], ["Ir", -0.011, 3.133, 27.566], ["Ir", 1.348, 5.487, 27.566], ["Ir", 4.067, 0.778, 27.566], ["Ir", 2.707, 3.133, 27.566], ["Ir", 6.806, 0.776, 15.405], ["Ir", 5.434, 3.152, 15.405], ["Ir", 4.082, 5.496, 15.388], ["Ir", 1.357, 0.776, 15.387], ["Ir", -0.056, 3.107, 15.386], ["Ir", -1.368, 5.497, 15.387], ["Ir", 4.06, 0.775, 15.405], ["Ir", 2.766, 3.11, 15.385], ["Ir", 1.358, 5.55, 15.385], ["Ir", 5.431, 1.566, 13.119], ["Ir", 4.074, 3.923, 13.137], ["Ir", 2.715, 6.276, 13.137], ["Ir", -0.004, 1.569, 13.137], ["Ir", -1.362, 3.922, 13.137], ["Ir", -2.724, 6.276, 13.124], ["Ir", 2.714, 1.568, 13.137], ["Ir", 1.355, 3.922, 13.143], ["Ir", -0.004, 6.275, 13.137], ["Ir", 4.078, 2.353, 10.912], ["Ir", 2.708, 4.703, 10.919], ["Ir", 5.436, 0.0, 10.912], ["Ir", -1.365, 2.351, 10.912], ["Ir", -2.721, 4.703, 10.926], ["Ir", -0.006, 0.001, 10.925], ["Ir", 1.356, 2.362, 10.919], ["Ir", 0.005, 4.703, 10.918], ["Ir", 2.722, 0.002, 10.926], ["Ir", 2.7, 1.585, 18.624], ["Ir", 1.353, 3.921, 18.52], ["Ir", 0.004, 6.255, 18.623], ["Ir", 5.43, 1.566, 18.647], ["Ir", 4.048, 3.919, 18.624], ["Ir", 2.699, 6.255, 18.624], ["Ir", 0.005, 1.584, 18.624], ["Ir", -1.344, 3.922, 18.623], ["Ir", -2.728, 6.274, 18.598], ["Ir", 4.064, 0.777, 20.956], ["Ir", 2.707, 3.135, 20.911], ["Ir", 1.35, 5.486, 20.911], ["Ir", 6.794, 0.777, 20.955], ["Ir", 5.429, 3.141, 20.955], ["Ir", 4.067, 5.488, 20.962], ["Ir", 1.35, 0.781, 20.96], ["Ir", -0.004, 3.137, 20.91], ["Ir", -1.368, 5.488, 20.96], ["Ir", 1.351, 7.055, 23.14], ["Ir", 4.067, 2.351, 23.14], ["Ir", 2.706, 4.702, 23.161], ["Ir", 4.073, 7.056, 23.152], ["Ir", -1.365, 2.351, 23.14], ["Ir", 5.429, 4.708, 23.152], ["Ir", 2.707, -0.007, 23.152], ["Ir", 1.352, 2.353, 23.16], ["Ir", -0.005, 4.703, 23.16], ["C", 4.015, 5.458, 17.322], ["C", 5.43, 3.153, 17.348], ["C", 1.353, 0.844, 17.321], ["C", 6.805, 0.772, 17.348], ["C", 4.057, 0.773, 17.348], ["C", -1.312, 5.46, 17.321], ["C", 1.354, 3.921, 16.547]]}, "run_times": ["r²SCAN relaxation of a bulk crystal, in our DFT code (1 atoms): 6 s on 8 vCPUs (AMD EPYC).", "r²SCAN relaxation of the bulk crystals on their common plane lattice, in our DFT code (1 atoms): 10 s on 8 vCPUs (AMD EPYC).", "search for the stack's forms with the learned potentials PET-MAD-XS and PET-MAD, 7 runs (97 atoms): 878 to 2,344 s each on 16 vCPUs (AMD EPYC, Intel Xeon).", "r²SCAN relaxation of the stack, in our DFT code, 15 runs (94 to 97 atoms): 230 to 1,962 s each on 16 vCPUs (AMD EPYC, Intel Xeon).", "r²SCAN single point of a strained bulk crystal, in our DFT code (1 atoms): 11 s on 8 vCPUs (AMD EPYC).", "r²SCAN single point, in our DFT code, in which at least one calculation stopped for want of memory, 3 runs: 621 to 1,367 s each on 16 vCPUs (AMD EPYC, Intel Xeon).", "r²SCAN single point, in our DFT code, 3 runs (95 to 97 atoms): 2,788 to 3,667 s each on 32 vCPUs (AMD EPYC 9755, Intel Xeon).", "search for the weakest cut with the learned potentials PET-MAD-XS and PET-MAD, 2 runs (97 atoms): 265 to 329 s each on 16 vCPUs (AMD EPYC).", "r²SCAN relaxation of one of the parted halves, in our DFT code, 8 runs (47 to 50 atoms): 90 to 395 s each on 16 vCPUs (AMD EPYC 9755, AMD EPYC 9R45, Intel Xeon, Intel Xeon 6975P-C).", "r²SCAN single point, in our DFT code, 2 runs (48 to 49 atoms): 641 to 1,322 s each on 16 vCPUs (AMD EPYC 9R45, Intel Xeon 6975P-C).", "PBEsol relaxation of a bulk crystal, in our DFT code (1 atoms): 5 s on 8 vCPUs (AMD EPYC).", "PBEsol single point, in our DFT code, 3 runs (48 to 97 atoms): 473 to 3,333 s each on 16 vCPUs (AMD EPYC 9755, Intel Xeon 6975P-C, Intel Xeon Platinum 8259CL).", "RPBE relaxation of a bulk crystal, in our DFT code (1 atoms): 5 s on 8 vCPUs (AMD EPYC).", "RPBE single point, in our DFT code, 2 runs (48 to 49 atoms): 820 to 1,377 s each on 16 vCPUs (Intel Xeon, Intel Xeon Platinum 8488C).", "RPBE single point, in our DFT code, in which at least one calculation stopped for want of memory: 518 s on 16 vCPUs (Intel Xeon).", "RPBE single point, in our DFT code (97 atoms): 35 s on one H100.", "r²SCAN transmission in our DFT code, 2 runs (187 atoms): 1,373 to 2,037 s each on 32 vCPUs (AMD EPYC, Intel Xeon).", "PBEsol transmission in our DFT code (187 atoms): 2,064 s on 32 vCPUs (Intel Xeon).", "LAK transmission in our DFT code (187 atoms): 3,444 s on 32 vCPUs (AMD EPYC 9755).", "PBEsol+SOC transmission in our DFT code (187 atoms): 439 s on one H100.", "r²SCAN transmission in our DFT code (185 atoms): 117 s on one H100."]}